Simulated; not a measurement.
{"step": "CHNH* → HCN* + H*", "face": "NiSi₂(111)", "about": "Part of a network of reactions for the thermal atomic layer deposition of NiSi2 on itself. The slab was cut from the crystal at rev-vdW-DF2's lattice (a = 5.437 Å), and is 10.9 Å thick, with its lowest 50% of atoms held and Si outermost. In rev-vdW-DF2 it had the lowest surface energy of 18 endings of 9 low-index faces that aren't polar, each in its smallest cell, at chemical potentials midway between those of the film's equilibria with its two neighbouring solids. In rev-vdW-DF2's tests of this slab with Cl, CO and an adatom, a finer k-mesh than the energies' moved an energy of adsorption by up to 0.02 eV (2.5%), a wider cell (where the site was the same) by 0.009 eV (1.1%), and more held layers by 0.01 eV (1.2%), where the percentages are of those energies' mean size.", "method": "Plane-wave PAW DFT in our DFT code. rev-vdW-DF2 made the structures and vibrations, from starts that learned potentials proposed, and r²SCAN+rVV10, optB88-vdW and RPBE are single points on those structures. optB88-vdW is close kin to rev-vdW-DF2, so their agreement shows little, and RPBE has no dispersion, so it binds large fragments too weakly. A star marks what is adsorbed. Each fragment is alone in its cell on a clean face, where a film that grows is crowded and rough. Energies are electronic, with no zero-point energy unless they say so. The slab is Ni36Si72, with its lowest 54 atoms held, in a cell of 1.15 nm² by 27.5 Å, with a dipole correction. Its k-mesh is 2×2 shifted for structures and 3×3 shifted for energies, which are extrapolated from a Gaussian smearing of 0.2 eV. Each energy had a search for lower electronic states. rev-vdW-DF2's also tested for a magnet, and the other methods have spin only where it found one. Wavenumbers are with the slab held still, so by the reduced mass the stretch of a bond to one of its atoms is too low, by up to about half where that atom is much the lighter. Reactants and products are each at their lowest found, and apart, from runs that aren't among those timed here. Atoms count as bonded within 1.22 times the sum of their covalent radii plus 0.1 Å, and hollows of different stacking aren't told apart.", "search": "The learned potential PET-MAD began 18 scans and 40 guesses with the bonds half made, and refined the lowest, which it also tried at 24 other places. Another learned potential climbed from 32 copies of the lowest tops. DFT tried 2 of the lowest paths, and a lower one may exist. Moves between sites and conformers are taken to be faster than the step. One calculator jumped between all these structures, which is the likely cause of any warning on its trajectory's energy.", "known_errors": ["Against 15 barriers of small molecules on Ru, Rh, Ir and NiAl, derived from measurements (three are those of functionals that match molecular beams, one of them RPBE), the mean absolute error was 0.41 eV (46% of the mean size) in rev-vdW-DF2, 0.50 (55%) in r²SCAN+rVV10, 0.35 (39%) in optB88-vdW and 0.16 (18%) in RPBE. On average rev-vdW-DF2 put the 7 from the gas 0.56 eV (77%) too low, the 5 splittings on the surface 0.29 eV (31%) too low and the 3 recombinations 0.28 eV (22%) too high. In rev-vdW-DF2, 29 differences between them of over 0.2 eV (0.87 on average) were 58% off, and 86% had the right sign. So rev-vdW-DF2 missed our pass mark (0.2 eV and 25%, with differences under 50% off and 85% right in sign). RPBE met it. Trends between faces are barely tested. No measured case had a halogen, a precursor or a large ligand, or was on Mo or a silicide.", "A random 162 steps were searched again on PET-MAD alone, about three times as hard and from another seed. In rev-vdW-DF2 its top was over 0.1 eV lower (about 14% of a typical barrier) in 24, and that much higher in 11. Only 10 of the lower ones were converged saddles that lead to the products, and those were at most 0.5 eV lower.", "As a test of the program alone, VASP made r²SCAN+rVV10 single points on the same structures for 1099 steps of smaller fragments without spin. Its barriers differed from our DFT code's by a mean 0.004 eV (0.6% of their mean size), and by at most 0.03."], "outcome": "The top is a saddle that was converged on DFT's forces, with a negative curvature along its mode. DFT relaxations from its two sides gave the structures before and after it. Those could stop at 0.05 eV/Å, so either may be a shelf and no true minimum.", "top_above_the_reactants_eV": {"rev-vdW-DF2": 1.49, "r²SCAN+rVV10": 1.53, "optB88-vdW": 1.53, "RPBE": 1.59, "range": "0.10 eV, 7% of their mean size (0.04 eV without RPBE)"}, "reaction_energy_eV": {"rev-vdW-DF2": 0.39, "r²SCAN+rVV10": 0.39, "optB88-vdW": 0.28, "RPBE": 0.25, "range": "0.14 eV, 43% of their mean size (0.11 eV without RPBE)", "signs": "agree"}, "rates": {"about": "By transition-state theory, at kT/h over the highest in free energy of the top and the two sides, with no tunnelling, diffusion or count of equivalent paths. Where two fragments meet, a constant is per site, and is to be multiplied by both coverages. The adsorbate's atoms vibrate harmonically on a rigid slab, with imaginary modes and those under 50 cm⁻¹ raised to that, which understates the entropy of what is loosely bound.", "°C": [200, 300, 400], "forward": {"rev-vdW-DF2_zero_point_change_to_the_top_eV": -0.15, "rev-vdW-DF2_prefactor_over_the_top_at_300_°C_per_s": "4.9e+12", "log10_rate_constant_per_s": {"rev-vdW-DF2": [-1.6, 0.9, 2.7], "r²SCAN+rVV10": [-2.0, 0.6, 2.4], "optB88-vdW": [-2.0, 0.6, 2.4], "RPBE": [-2.7, 0.0, 1.9], "range": [1.1, 0.9, 0.8], "range_without_RPBE": [0.4, 0.3, 0.3]}}, "backward": {"rev-vdW-DF2_zero_point_change_to_the_top_eV": -0.03, "rev-vdW-DF2_prefactor_over_the_top_at_300_°C_per_s": "2.7e+12", "log10_rate_constant_per_s": {"rev-vdW-DF2": [1.1, 3.1, 4.5], "r²SCAN+rVV10": [0.7, 2.7, 4.2], "optB88-vdW": [-0.5, 1.7, 3.3], "RPBE": [-1.5, 0.9, 2.6], "range": [2.6, 2.2, 1.9], "range_without_RPBE": [1.6, 1.4, 1.2]}}}, "in_rev-vdW-DF2": {"apart": {"CHNH*": "C to 1 Ni and 1 Si; N to 1 Si", "HCN*": "C to 1 Si; N to 1 Si", "H*": "H to 1 Si"}, "along_the_path": {"before": {"eV_against_the_top_on_the_structures_mesh": -1.49, "parting_N3–H4_Å": 1.02, "bonded": "C to 1 Ni and 1 Si; N to 1 Si"}, "top": {"eV_against_the_top_on_the_structures_mesh": 0.0, "parting_N3–H4_Å": 1.44, "bonded": "C to 1 Ni and 1 Si; N to 1 Ni and 1 Si; H to 1 Si"}, "after": {"eV_against_the_top_on_the_structures_mesh": -1.03, "parting_N3–H4_Å": 2.96, "bonded": "C to 1 Ni and 1 Si; N to 1 Ni and 1 Si; H to 1 Si"}}, "at_the_top": {"bonds_to_the_slab_Å": {"C1–Si(s)": [1.88], "C1–Ni(s)": [2.12], "N3–Si(s)": [1.84], "N3–Ni(s)": [2.08], "H4–Si(s)": [1.76]}, "own_bonds_Å": {"C1–H2": 1.11, "C1–N3": 1.36}, "bader_charge_e": -1.55, "bader_charges_e": {"C1": -0.28, "H2": 0.05, "N3": -1.34, "H4": 0.02}, "work_function_eV": {"clean": 4.74, "with_it": 4.6}, "d_band_centre_of_the_bonded_atoms_when_clean_eV": -2.67, "largest_move_of_a_slab_atom_Å": 0.17, "wavenumbers_cm-1": "1403i 263 365 413 426 574 828 1090 1174 1214 1276 2871", "structure_Å": "C1 0.00 0.00 1.17; H2 -0.49 0.84 1.71; N3 1.36 0.12 1.15; H4 1.42 1.55 1.26; Ni(s) 0.68 0.42 -0.79; Si(s) -1.20 -0.88 0.02; Si(s) 2.59 -0.75 0.11; Si(s) 0.81 2.70 0.08"}}, "run_times": ["a search for a fragment's poses with the learned potential PET-MAD (112 atoms): 276 s on 16 vCPUs (AMD EPYC).", "a search for a step's saddles with the learned potential PET-MAD (112 atoms): 1,105 s on 16 vCPUs (AMD EPYC).", "rev-vdW-DF2 search for a saddle and its ends in our DFT code, with the learned potential PET-MAD choosing the steps (112 atoms): 679 s on 16 vCPUs (AMD EPYC).", "rev-vdW-DF2 relaxation of a slab in our DFT code (108 atoms): 33 s on 16 vCPUs (AMD EPYC).", "rev-vdW-DF2 single point on a slab in our DFT code, with a search for lower electronic states, 3 runs (108 to 112 atoms): 26 to 312 s each on 16 vCPUs (AMD EPYC).", "r²SCAN+rVV10 single point on a slab in our DFT code, with a search for lower electronic states, 2 runs (108 to 112 atoms): 128 to 173 s each on 16 vCPUs (AMD EPYC).", "optB88-vdW single point on a slab in our DFT code, with a search for lower electronic states, 2 runs (108 to 112 atoms): 47 to 63 s each on 16 vCPUs (AMD EPYC).", "RPBE single point on a slab in our DFT code, with a search for lower electronic states, 2 runs (108 to 112 atoms): 45 to 64 s each on 16 vCPUs (AMD EPYC, Intel Xeon).", "searches for saddles and their ends with a learned potential, and not DFT (112 atoms): 17 s on one shared H100.", "rev-vdW-DF2 force constants of an adsorbate by finite differences in our DFT code (112 atoms): 732 s on 16 vCPUs (Intel Xeon)."]}